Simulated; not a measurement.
{"formula": "SrAu4Sb", "space_group": "F-43m", "property": "Mössbauer parameters", "of": {"nucleus": "121Sb"}, "method": {"name": "r²SCAN", "program": "dft", "known_error": "In our tests its isomer shifts missed 16 measured ones by 0.5 mm/s on average, and its quadrupole couplings missed 83 measured ones of various elements, three of them Sb's, by 10% in the median."}, "notes": ["The parameters are for atoms at rest. Velocities are for the γ ray of 37.13 keV.", "The isomer shift is against InSb, from the density at the nucleus by a straight line that is fitted to the measured shifts of 16 sites. In our tests that line put InSb itself at +0.47 mm/s, and not at zero. How well it ranks similar crystals hasn't been tested.", "The values leave out spin–orbit coupling."], "structure": {"cell": {"a": 8.042}, "sites": [["Sr", "4a", 0, 0, 0], ["Au", "16e", 0.6252, 0.6252, 0.6252], ["Sb", "4c", 0.25, 0.25, 0.25]], "relaxed_in": "r²SCAN", "starting_structure": "a calculated one from the Alexandria database"}, "values": {"sites": {"Sb": {"isomer_shift_mm_per_s": -3.34, "quadrupole_coupling_mm_per_s": 0}}}, "ground_state": {"method": "r²SCAN", "program": "dft", "energy_above_hull_meV_per_atom": 93, "magnetic_order": "none"}, "notes_on_the_results": {"notes": ["By Löwdin's projections, Sb's valence shell holds 1.76 s and 3.59 p electrons. These counts move charge from anions to cations, so they compare only between sites with like neighbours, and to about 0.03 electron. In a few test crystals an s electron was worth about −19 mm/s of shift, and a p electron +1."]}, "run_times": {"this_property": ["r²SCAN single point with electric field gradients, 2 runs (6 atoms): 13 s (11×11×11 k-mesh) and 25 s (15×15×15 k-mesh) on 4 vCPUs (AMD EPYC).", "r²SCAN single point (6 atoms, 9×9×9 k-mesh): 12 s on 4 vCPUs (AMD EPYC).", "Together these used 3.3 vCPU-minutes."]}}